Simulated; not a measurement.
{"formula": "Co21Sn2B6", "space_group": "Fm-3m", "property": "lattice thermal conductivity", "of": {"temperature_K": 600}, "method": {"name": "the phonons' Boltzmann equation with three-phonon, four-phonon and isotope scattering but none by electrons or spins, and wave-like tunnelling between branches, on forces from r²SCAN", "program": "The DFT code, phono3py 4.13 and FourPhonon 1.3, with our own scripts for the force constants", "known_error": "In our test on six metals, against the lattice's part in published calculations that have the electrons' scattering, three came within 15% and three were about 2 to 4 times too high, and four carbides and nitrides that we checked for their high values were 4 to 9 times too high."}, "notes": ["The crystal is taken as perfectly ordered, and any mixing of its elements on one kind of site, as in a solid solution, would usually lower the conductivity, and greatly if their masses differ widely.", "The conductivity is a mean over directions, for the perfect lattice as it is at 0 K, whether or not that survives to this temperature.", "The force constants were fitted to the forces in 28 randomly displaced supercells, without the long-range forces of Born charges, which need a gap.", "The forces are those of the ferromagnetic state that was calculated, at 0 K. Heat that the spins carry is left out, and so is their scattering of phonons. That scattering would lower the lattice's part, above all where the spins are disordered.", "In r²SCAN the crystal has no gap, or one of under 0.1 eV. Heat that electrons carry, which is most of a good metal's, is left out, and so is their scattering of phonons. In our test, InAs, InSb and black phosphorus, whose calculated gaps are under 0.1 eV, came within 13% of their measured conductivities. Cu, TiC and θ-TaN came within 15% of the lattice's part in published calculations that have that scattering, but W was 4 times as high. Al was about 2 to 3.5 times as high as published even without it. TiN, HfN, TaC and NbC, which were checked for their high values, were 4 to 9 times as high as published lattice parts.", "The strongest bonds set the cubic forces' share, which says little of a loosely held atom.", "The carriers' medians are weighted by the heat that each mode carries, and that of the free path needn't be the product of the other two. These medians follow whichever modes still carry the heat, so more scattering can raise them.", "Branches are counted from the lowest at each wavevector.", "The phonons' mesh has 125 wavevectors, and a listed mode's share of the heat is that of all its equivalent wavevectors together. The modes nearest Γ also stand for the longer waves that the mesh misses, so their shares, and those of the lowest frequencies, depend on the mesh.", "Tunnelling between branches is in the conductivity, and is left out of the shares of the heat and of the medians. Tunnelling isn't calculated again for any figure in grains, with one isotope or without four-phonon scattering.", "The grains' walls are taken to scatter every phonon.", "The heat capacity and the diffusivity too are the vibrations' alone.", "The supercells' electrons are smeared by 0.2 eV, which weakens any anomaly that comes from the Fermi surface.", "Wavevectors q are in the reciprocal axes of the conventional cell.", "The values leave out spin–orbit coupling.", "The remaining notes are on the crystal's structure and ground state.", "r²SCAN puts the magnetic metals Cr, Fe and Co too low in energy beside many of their compounds, so one that has been made can seem unstable, most of all where that element is among its competing phases. r²SCAN puts grey tin, the reference for Sn, about 0.1 eV per atom too far below white tin, the metal (against the real difference in Mehl et al., arXiv:2010.07168). So a metal's formation energy can be about 0.1 eV too high for each Sn atom, as our fit to measured intermetallics also finds, with a wide scatter. That changes its energy above the hull only where elemental Sn is a competing phase.", "r²SCAN can give a metal moments that are too large, or that the real one lacks, and can choose the wrong order."], "structure": {"cell": {"a": 10.514}, "sites": [["Co", "4a", 0, 0, 0], ["Co", "32f", 0.3856, 0.3856, 0.3856], ["Co", "48h", 0, 0.1704, 0.1704], ["Sn", "8c", 0.25, 0.25, 0.25], ["B", "24e", 0.2737, 0, 0]], "relaxed_in": "r²SCAN", "starting_structure": "a calculated one from the Materials Project"}, "values": {"conductivity_W_per_m_K": 2.8, "isotopically_pure_conductivity_W_per_m_K": 2.8, "conductivity_in_100_nm_grains_W_per_m_K": 2.3, "lattice_thermal_diffusivity_mm2_per_s": 0.69, "isochoric_heat_capacity_MJ_per_m3_K": 3.96, "heat_carriers": {"median_free_path_nm": 12, "median_speed_km_per_s": 2.9, "median_lifetime_ps": 4.1, "percent_of_heat_capacity_that_carries_half_the_heat": 0.52}, "frequency_below_which_heat_is_carried_cm-1": {"50%": 69, "90%": 166}, "percent_of_heat_by_frequency_cm-1": {"0 to 50": 26, "50 to 75": 36, "75 to 100": 8, "100 to 125": 14, "125 to 150": 3, "150 to 175": 4, "175 to 200": 4, "200 to 225": 2, "over 225": 3}, "percent_of_heat_by_branch": {"1": 20, "2": 23, "3": 24, "4": 2, "5": 1, "6": 0, "7 to 87": 30}, "modes_that_carry_the_most_heat": [{"branch": 3, "at": "q = (1/5, 1/5, 1/5)", "equivalent_wavevectors": 8, "frequency_cm-1": 69, "speed_km_per_s": 5.8, "lifetime_ps": 5.9, "percent_of_heat": 14.4}, {"branch": 3, "at": "q = (2/5, 0, 0)", "equivalent_wavevectors": 6, "frequency_cm-1": 74, "speed_km_per_s": 5.5, "lifetime_ps": 4.9, "percent_of_heat": 7.7}, {"branch": 2, "at": "q = (1/5, 1/5, 1/5)", "equivalent_wavevectors": 8, "frequency_cm-1": 32, "speed_km_per_s": 2.9, "lifetime_ps": 11, "percent_of_heat": 6.8}, {"branch": 1, "at": "q = (1/5, 1/5, 1/5)", "equivalent_wavevectors": 8, "frequency_cm-1": 32, "speed_km_per_s": 2.9, "lifetime_ps": 11, "percent_of_heat": 6.8}, {"branch": 8, "at": "q = (3/5, 1/5, 1/5)", "equivalent_wavevectors": 24, "frequency_cm-1": 117, "speed_km_per_s": 3.4, "lifetime_ps": 3.5, "percent_of_heat": 6.1}, {"branch": 8, "at": "q = (2/5, 2/5, 0)", "equivalent_wavevectors": 12, "frequency_cm-1": 106, "speed_km_per_s": 4.2, "lifetime_ps": 3.5, "percent_of_heat": 5.1}, {"branch": 1, "at": "q = (2/5, 0, 0)", "equivalent_wavevectors": 6, "frequency_cm-1": 42, "speed_km_per_s": 3.2, "lifetime_ps": 9.4, "percent_of_heat": 4.9}, {"branch": 2, "at": "q = (2/5, 0, 0)", "equivalent_wavevectors": 6, "frequency_cm-1": 42, "speed_km_per_s": 3.2, "lifetime_ps": 9.4, "percent_of_heat": 4.9}], "heat_capacity_weighted_anharmonic_linewidth_percent_of_frequency": 2.8, "cubic_forces_at_classical_thermal_displacements_percent_of_harmonic": 24, "four_phonon_percent_of_heat_carrying_phonons_scattering": 8, "tunnelling_percent_of_conductivity": 16}, "ground_state": {"method": "r²SCAN", "program": "dft", "energy_above_hull_meV_per_atom": 39, "magnetic_order": "ferromagnetic"}, "notes_on_the_results": {"notes": ["The conductivity would be 8% higher without four-phonon scattering, and unchanged in the relaxation-time approximation.", "Our own correction for the longest sound waves, which phono3py's mesh samples poorly, gives 18% of the conductivity.", "A separate calculation of its harmonic spectrum, by frozen waves, found no imaginary mode at its own wavevectors."]}, "run_times": {"this_property": ["Drawing of randomly displaced supercells: 1 s on 4 vCPUs (AMD EPYC).", "r²SCAN single point, 30 runs (spin-polarised): from 4.9 min to 16 min (both of those: 145 atoms, 16 k-points) on 16 vCPUs, summing to 3.5 h.", "r²SCAN single point, 2 runs (145 atoms, 30 k-points, spin-polarised): 6.2 to 6.7 min each on 32 vCPUs (AMD EPYC).", "phono3py and FourPhonon, phonon Boltzmann transport with three-phonon scattering and randomly sampled four-phonon processes, after a fit of force constants to given forces (29 atoms, 125 three-phonon q-points): 63 s on 16 vCPUs (Intel Xeon).", "Together these used 63 vCPU-hours."]}}